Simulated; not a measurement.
{"what": "The least recoil energy that knocks SiF₂ off a surface, as in sputtering and in the ion step of plasma atomic layer etching", "surface": "a rearranged form of amorphous Si₃N₄ with NH₂ and NH, then modified (added HF: 8 in the cell, or 6.9 per nm²)", "kick": "It's given to the group SiF₂, led by its Si, along the outward normal. All its atoms get the same velocity, whereas a real collision usually hits one. Of a recoil of the Si alone, only 43% would be the motion of the group as a whole, so its threshold could be quite different.", "series": "Other records change the material, its ending, the modifier, its coverage, the kicked atoms or the angle.", "method": "Born–Oppenheimer molecular dynamics in plane-wave PAW DFT, with r²SCAN in VASP, a cutoff of 400 eV and no dipole correction. It has Γ alone, Gaussian smearing of 0.08 eV, whose free energy it follows, and the PAW files F, H, N and Si.", "search": "The kicked atoms are given one common velocity, and the rest start still, at 0 K. Velocity Verlet moves them on VASP's forces, with no thermostat and a time step that keeps each move under about 0.1 Å. As bonds stretch, the electrons are solved again from spin-polarised starts, and a lower state is taken. A trial near the threshold then goes back to about where that state became the lower. The energy that it still gains is added to the outward motion of the kicked atoms and their ligands. A trial ends once the leading atom has turned back, or has come clear, with whatever it carries, by 2.5 Å more than the covalent radii's sum and at least 4 Å, or by 0.8 Å less once it's over the whole slab and pulled by under 0.2 eV/Å. One that does neither in 1.6 ps or 700 steps, or that nears the slab's next image, counts as not leaving. One that is clear counts as leaving if it has energy to spare. That is its kinetic energy along the normal, less the binding that remains and the numerical drift of the total energy, of which a hot molecule, or one with atoms that weren't kicked, is charged only its rise's share. The binding comes from the slab and the fragment calculated apart, each neutral and as it stands. Kicks are tried until one that takes it off and one that doesn't lie within 6%. That assumes that a stronger kick never does less, which can fail where the atom runs into others or can take them with it. Where that seemed likely, a weaker kick was tried too.", "limits": "This is one site and one direction, and counts only the first flight. What leaves is taken to be neutral, and the electrons stay in their lowest state that was found. Their total spin is free to change, which a real flight may be too quick for, and would then cost more. There are no vibrations, which would spread the threshold, and no spin–orbit coupling, which would lower it for a heavy open-shell atom. It isn't the ion energy at which sputtering begins, since an ion passes on only part of its energy, and that has to be turned outwards.", "check_against_measurements": "Three thresholds in r²SCAN were checked against electron-beam damage. A threshold's largest part is the energy to free an atom, which was checked by 24 elements' cohesive energies, without zero-point or spin–orbit terms. In r²SCAN those are a mean of 0.36 eV (6%) off, and the differences between elements 0.51 eV (25%), of which 94% have the right sign. The three thresholds meet the marks that were set beforehand, and those differences miss theirs, of 20%. Neither check has a surface of this sort, so it's unchecked.", "slab": "F₈H₃₆N₄₆Si₃₁, over 116 Å². The slab was cut from a glass that learned NEP potentials quenched from the melt, and that r²SCAN+rVV10 relaxed to zero stress. Its lower part is held, and the cut bonds there are capped with H. The learned PET-MAD-S 1.6 annealed both the glass and the slab's top, and r²SCAN+rVV10 then chose among several forms. This is one patch of 1.2 nm² of one glass, whose sites differ from each other and from other patches'. Its top has tetrahedra that share an edge, which may be unusually reactive. All that, and any count in its name, describes the surface as it was first made. A further search with nothing added, on learned potentials and then in DFT, found a rearranged form, which is the start here. Its energy against the first, in eV a cell, is -0.89 in r²SCAN+rVV10, -1.07 in RPBE and -0.80 in rev-vdW-DF2. Back bonds broken: 3 Si–N. New ones: 2 Si–N. It has 2 more NH and 1 fewer NH₂. Pairs of tetrahedra that share an edge, which may be unusually reactive: 6, against 5 at first. A real surface needn't have this form. The modified layer is the lowest, in r²SCAN+rVV10 in our DFT code, of those that learned potentials proposed after 12,065 trial structures. A plasma leaves a layer that is less ordered, and often thicker. Its lattice is r²SCAN+rVV10's, from our DFT code. Its free atoms were relaxed in r²SCAN in VASP, to a largest force of 0.04 eV/Å.", "threshold_in_r²SCAN": {"eV": 14.2, "between_eV": [13.83, 14.59], "found": "as the middle of those two kicks, to within 2.7%", "the_Si_leaves_just_above_it_as": "SiF₃"}, "the_kicked_atoms": {"about": "In r²SCAN, before the kick. Bonds are judged by distance, up to 1.25 times the covalent radii's sum, but none is counted between a compound's cations, and only one for an H on a non-metal. Bader's charges scatter by about 0.1 e between like atoms.", "kicked_mass_Da": 66.1, "depth_of_the_Si_under_the_highest_atom_Å": 3.41, "bonds_to_the_rest_Å": {"Si–N": [1.69, 1.7]}, "bonds_within_the_group_Å": {"Si–F": [1.58, 1.59]}, "in_the_way": "Going straight, a kicked Si would pass 2.03 Å from F 107. They're 2.91 Å apart at rest, and their covalent radii sum to 1.68. That atom is carried off too.", "Bader_charges_e": {"the_kicked_Si": 3.18, "the_whole_group": 1.49, "mean_of_the_atoms_that_hold_it": {"N": -2.15}}, "the_slab's_gap_on_these_k_points_eV": 4.42}, "frozen_removal_energy": {"about": "The energy to take the kicked atoms far away with every atom frozen, theirs and the slab's, as single points on the r²SCAN structure. The slab and the free atoms are each neutral, and each the lowest that a few starting spins led to. The other methods start from r²SCAN's electronic states, and only rVV10 has long-range dispersion. Nothing relaxes, so it's more than a desorption energy.", "eV": {"r²SCAN": 8.58, "r²SCAN+rVV10": 8.88, "PBEsol": 8.48, "RPBE": 7.2, "HSE06": 8.46}, "the_methods": "agree that it costs energy", "spread_eV": 1.68, "spread_%_of_r²SCAN's": 19.6, "moments_in_r²SCAN_μB": {"free SiF₂": 0, "the slab that is left": 2.0}}, "trials_in_r²SCAN": [{"kick_eV": 12.31, "outcome": "the Si turned back", "after_fs": 112, "steps_calculated": 75, "highest_rise_of_the_group's_centre_Å": 1.85, "gained_by_changes_of_spin_state_eV": 0.01, "drift_of_the_total_energy_%_of_the_kick": 1.9}, {"kick_eV": 13.83, "outcome": "the Si turned back", "after_fs": 285, "steps_calculated": 221, "highest_rise_of_the_group's_centre_Å": 2.32, "gained_by_changes_of_spin_state_eV": 0.01, "drift_of_the_total_energy_%_of_the_kick": 3.4}, {"kick_eV": 14.59, "outcome": "SiF₃ leaves", "after_fs": 234, "steps_calculated": 188, "highest_rise_of_the_group's_centre_Å": 4.24, "kinetic_energy_along_the_normal_eV": 0.5, "binding_that_remains_eV": 0.07, "spare_eV": 0.33, "gained_by_changes_of_spin_state_eV": 0.04, "drift_of_the_total_energy_%_of_the_kick": 2.7}, {"kick_eV": 15.39, "outcome": "SiF₃ leaves", "after_fs": 198, "steps_calculated": 148, "highest_rise_of_the_group's_centre_Å": 5.38, "kinetic_energy_along_the_normal_eV": 1.64, "binding_that_remains_eV": 0.01, "spare_eV": 1.55, "gained_by_changes_of_spin_state_eV": 0.03, "drift_of_the_total_energy_%_of_the_kick": 1.3}], "the_slowest_flight_that_left": {"about": "In r²SCAN, after the kick of 14.59 eV. The rise, the kinetic energy and the pull are along the normal, for the centre of mass of the kicked atoms with any ligands that hung on them, less any that have broken away. Their moment is that within the PAW spheres, which hold only part of it.", "columns": ["fs", "rise_Å", "kinetic_energy_eV", "the_cell's_potential_energy_eV", "pull_back_eV_per_Å", "moment_μB"], "rows": [[8.26, 0.52, 12.18, 2.13, 7.24, 0.0], [17.06, 1.0, 8.45, 4.93, 7.91, 0.0], [29.06, 1.52, 4.6, 8.03, 6.93, 0.0], [47.06, 2.03, 1.5, 11.62, 5.17, 0.0], [79.44, 2.51, 0.52, 9.62, 0.41, 0.46], [120.56, 3.01, 0.55, 11.15, -0.3, 0.45], [158.86, 3.5, 0.52, 10.01, 0.47, 0.43], [209.94, 4.01, 0.26, 10.1, -0.33, 0.45]], "hardest_pull_eV_per_Å": 7.91, "at_a_rise_of_Å": 1.0, "as_SiF₃_comes_clear": {"angle_from_the_normal_deg": 25, "kinetic_energy_of_its_sideways_motion_eV": 0.11, "kinetic_energy_of_its_rotation_and_vibration_eV": 0.44, "kinetic_energy_of_the_slab_eV": 3.07, "largest_move_of_an_atom_of_the_slab_Å": 2.14}}, "tests_of_the_method": {"The frozen removal energy in r²SCAN on a shifted 2×2 mesh": {"eV": 8.58, "difference_eV": 0.0, "difference_%": 0.0}}, "structure": {"about": "In Å, with atoms counted from 0.", "cell": [[10.728, 0.0, 0.0], [0.593, 10.854, 0.0], [0.0, 0.0, 25.5]], "symbols": ["Si", "N", "Si", "N", "N", "N", "N", "Si", "N", "Si", "Si", "N", "N", "Si", "N", "Si", "N", "Si", "Si", "Si", "N", "N", "Si", "N", "N", "N", "H", "H", "H", "H", "H", "H", "H", "H", "H", "H", "H", "H", "H", "N", "N", "Si", "N", "Si", "N", "Si", "N", "Si", "N", "Si", "Si", "N", "Si", "N", "N", "Si", "Si", "Si", "N", "N", "N", "N", "N", "H", "H", "H", "H", "H", "H", "H", "H", "F", "F", "F", "Si", "Si", "N", "N", "N", "Si", "Si", "Si", "N", "Si", "Si", "N", "Si", "N", "N", "N", "N", "N", "N", "N", "H", "H", "H", "H", "H", "F", "F", "Si", "Si", "N", "N", "N", "H", "F", "H", "F", "H", "H", "H", "N", "N", "H", "H", "H", "H", "H", "F"], "positions": [[1.007, 4.578, 2.898], [3.734, 6.919, 3.282], [5.192, 1.868, 3.478], [8.811, 6.255, 3.483], [3.711, 2.662, 3.536], [5.474, 0.144, 3.553], [0.959, 6.191, 3.706], [7.428, 7.49, 3.714], [8.138, 0.096, 3.828], [2.231, 7.385, 3.867], [4.791, 5.75, 3.882], [10.335, 8.554, 4.019], [1.193, 3.546, 4.276], [10.277, 6.88, 4.401], [3.258, 10.443, 4.433], [10.619, 2.415, 4.501], [6.178, 6.616, 4.522], [6.696, 0.455, 4.708], [2.89, 3.427, 4.774], [9.291, 9.658, 4.783], [6.376, 2.136, 4.84], [7.897, 8.588, 4.904], [8.696, 4.95, 4.914], [9.094, 3.269, 4.985], [3.942, 4.813, 5.137], [2.371, 7.853, 5.543], [3.997, 7.335, 2.398], [3.483, 2.948, 2.589], [6.258, 10.457, 2.727], [11.187, 8.916, 3.608], [8.732, 0.884, 3.606], [2.967, 10.382, 3.474], [10.494, 4.26, 2.169], [2.188, 4.547, 2.0], [5.754, 2.33, 2.18], [6.981, 8.052, 2.418], [1.956, 8.568, 3.009], [5.228, 4.858, 2.786], [10.335, 1.802, 3.178], [0.403, 1.186, 5.475], [9.847, 5.93, 5.787], [7.562, 2.964, 5.794], [7.292, 4.697, 5.941], [6.699, 8.984, 6.155], [3.007, 2.16, 5.955], [6.474, 6.202, 6.233], [7.194, 10.646, 6.315], [10.81, 0.14, 6.821], [7.149, 7.625, 7.17], [8.569, 11.133, 7.26], [10.073, 5.607, 7.437], [8.199, 2.017, 7.124], [3.626, 2.223, 7.574], [10.619, 3.964, 7.791], [4.651, 3.578, 7.588], [9.568, 2.556, 8.149], [8.057, -1.093, 10.087], [7.907, 7.211, 8.657], [7.573, 0.012, 8.909], [8.696, 5.751, 8.424], [8.776, 3.064, 9.593], [2.258, 2.553, 8.579], [13.765, -4.016, 11.565], [8.01, 2.489, 9.925], [5.071, 3.751, 8.52], [13.691, -3.834, 10.562], [14.752, -3.927, 11.805], [8.488, 4.928, 9.003], [-0.203, 1.388, 11.109], [6.833, 0.658, 9.185], [13.286, -3.241, 12.025], [9.278, -0.507, 10.931], [6.812, 6.92, 9.813], [6.886, -1.269, 11.136], [2.066, 0.783, 5.524], [3.298, 9.305, 5.767], [4.934, 8.92, 6.309], [9.86, 10.231, 6.457], [2.354, 10.421, 6.768], [4.024, 4.977, 6.857], [1.966, 6.954, 7.108], [4.7, 7.927, 7.76], [3.036, 7.786, 8.15], [10.702, 7.807, 9.287], [4.586, 10.598, 9.344], [5.203, 9.001, 9.06], [1.283, 1.317, 9.311], [10.607, 1.129, 8.255], [2.329, -0.01, 9.68], [11.136, 6.918, 7.875], [9.054, 8.313, 9.304], [4.399, 0.806, 8.089], [2.366, 5.231, 7.262], [5.058, 6.269, 7.234], [2.657, 8.604, 8.622], [1.942, -0.575, 10.432], [5.622, 8.603, 9.895], [5.136, 0.487, 7.452], [4.725, 4.625, 10.833], [11.501, 9.202, 9.103], [5.353, 11.041, 10.695], [1.537, 4.089, 8.293], [-0.201, 6.7, 12.259], [11.962, 5.231, 12.475], [0.619, 1.905, 10.803], [-1.35, 5.455, 12.54], [-2.314, 5.719, 12.685], [-1.361, 7.867, 12.177], [12.9, 5.607, 12.249], [0.596, 7.385, 13.501], [9.374, 3.343, 10.366], [1.298, 1.897, 11.561], [-1.153, 4.524, 12.873], [0.494, 7.059, 10.708], [5.481, 4.05, 10.463], [6.344, 4.575, 10.589], [1.248, 4.925, 13.446], [5.533, 3.22, 11.053], [1.077, 4.424, 11.869], [1.269, 6.449, 10.469], [1.616, 4.744, 9.777]], "held_atoms": [0, 1, 2, 3, 4, 5, 6, 7, 8, 9, 10, 11, 12, 13, 14, 15, 16, 17, 18, 19, 20, 21, 22, 23, 24, 25, 26, 27, 28, 29, 30, 31, 32, 33, 34, 35, 36, 37, 38], "kicked_atoms": [56, 71, 73], "direction_of_the_kick": [0, 0, 1], "moves_of_over_0.2_Å_by_the_end_of_the_trial_at_14.59_eV": {"N 44": [-0.21, -0.08, -0.08], "N 48": [0.14, -0.15, 0.01], "Si 49": [-0.01, 0.07, -0.22], "Si 52": [-0.1, -0.09, -0.2], "N 53": [-0.02, -0.14, -0.2], "N 54": [-0.03, -0.15, -0.26], "Si 56": [-0.6, 0.08, 4.43], "Si 57": [0.04, -0.16, 0.17], "N 58": [0.44, -0.12, -0.14], "N 59": [0.03, -0.17, 0.16], "N 60": [0.23, -0.02, 0.06], "N 62": [0.52, -0.31, -0.41], "H 63": [0.62, -0.19, 0.31], "H 64": [0.22, -0.37, -0.43], "H 65": [0.56, 0.23, -0.13], "H 66": [-0.04, -1.22, -1.11], "H 67": [-0.08, -0.23, -0.01], "H 68": [-0.03, 0.54, -0.06], "H 69": [0.28, -1.28, -0.16], "H 70": [1.72, -0.8, -0.21], "F 71": [-0.47, -0.12, 4.35], "F 72": [-0.13, -0.28, -0.02], "F 73": [-0.93, 0.14, 3.86], "Si 74": [-0.21, -0.08, -0.09], "N 90": [-0.05, -0.23, 0.24], "H 94": [-0.03, -0.18, 0.09], "H 95": [0.04, -0.05, -0.22], "H 96": [0.21, 0.1, -0.05], "H 97": [0.15, 0.16, 0.04], "H 98": [1.39, -1.36, 0.9], "Si 102": [0.9, -0.47, -0.22], "N 103": [0.77, -0.23, -0.37], "N 105": [0.61, -0.11, -0.7], "H 106": [1.19, -0.79, -0.01], "F 107": [-0.95, 0.46, 2.39], "H 108": [0.72, -0.07, -0.46], "F 109": [0.32, -0.6, 0.01], "H 110": [0.31, 0.25, -0.2], "H 111": [-0.12, -0.51, 0.09], "H 112": [-0.25, 1.18, -1.71], "N 113": [0.31, 0.22, 0.05], "N 114": [0.26, -0.57, 0.35], "H 115": [0.21, -1.17, -0.4], "H 116": [0.92, -0.4, -0.45], "H 117": [-0.37, -0.56, -0.47], "H 118": [0.71, -0.11, -0.5], "H 119": [0.45, 0.77, -0.16], "F 120": [-0.14, -0.1, -0.13]}}, "run_times": ["r²SCAN relaxation in VASP (121 atoms): 626 s on 32 vCPUs (AMD EPYC).", "single point in VASP (r²SCAN), 6 runs (117 to 121 atoms): 64 to 354 s each on 32 vCPUs (AMD EPYC, Intel Xeon).", "single points of a free atom or molecule in VASP, in several spin states (r²SCAN), 3 runs (3 to 4 atoms): 46 to 49 s each on 16 vCPUs (AMD EPYC, Intel Xeon).", "a leg of a r²SCAN trajectory in VASP, 7 runs (121 atoms): 2,635 to 4,559 s each on 32 vCPUs (AMD EPYC, Intel Xeon).", "single points in VASP (r²SCAN, r²SCAN+rVV10, PBEsol, RPBE), 2 runs (118 to 121 atoms): 136 to 190 s each on 32 vCPUs (AMD EPYC).", "single points of a free atom or molecule in VASP, in several spin states (r²SCAN, r²SCAN+rVV10, PBEsol, RPBE) (3 atoms): 99 s on 16 vCPUs (AMD EPYC).", "r²SCAN single point in VASP, with Bader's charges by critic2 (121 atoms): 113 s on 32 vCPUs (AMD EPYC).", "single points in VASP (r²SCAN, HSE06), 2 runs (118 to 121 atoms): 330 to 794 s each on 32 vCPUs (Intel Xeon).", "single points of a free atom or molecule in VASP, in several spin states (r²SCAN, HSE06) (3 atoms): 88 s on 16 vCPUs (AMD EPYC)."]}